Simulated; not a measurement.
{"formula": "La2Pd3Ge", "space_group": "Fmmm", "property": "relaxed structure and formation energy", "method": {"name": "r²SCAN", "program": "dft", "known_error": "On alloys and other crystals with few anions or none in our tests, it missed measured formation enthalpies by 0.05 eV per atom and volumes by 1.5% on average. Its competing phases and elements may have used any of our builds. Put on one zero, their energies agreed within 0.13 meV per atom in nine of ten, but about one magnetic run in fifty ended in another state."}, "notes": ["A learned potential took the relaxation's first steps, and DFT finished it. No distortion of lower symmetry was looked for, except any that an order of spins or orbitals brings, so the crystal may be unstable against one.", "The hull is built from a list of measured and predicted phases of these elements, in the same method. Most of those were relaxed by a learned potential and then loosely by DFT, which in a few left the potential's cell as it was.", "In our tests the cohesive energies of 22 transition metals missed by 0.4 eV per atom on average, and a compound carries its elements' errors in proportion.", "The states at the Fermi level are averaged over about 0.1 eV.", "A label such as La1 counts that element's sites, in the structure's order.", "The formation energy is relative to double hcp La, fcc Pd (ferromagnetic in r²SCAN, unlike the real metal; the moments lower that metal by about 10 meV per Pd atom) and diamond Ge.", "Our list of phases has no other structure of this formula, so none was compared."], "structure": {"cell": {"a": 7.984, "b": 8.84, "c": 15.519}, "sites": [["La", "8f", 0.25, 0.25, 0.25], ["La", "8g", 0.2487, 0, 0], ["Pd", "8i", 0, 0, 0.1738], ["Pd", "16m", 0, 0.2403, 0.4143], ["Ge", "8i", 0, 0, 0.3334]], "relaxed_in": "r²SCAN", "before_relaxation": {"source": "a calculated one from the Alexandria database", "space_group": "Fmmm", "cell": {"a": 7.816, "b": 8.933, "c": 15.747}, "sites": [["La", "8f", 0.25, 0.25, 0.25], ["La", "8g", 0.2481, 0, 0], ["Pd", "8i", 0, 0, 0.1746], ["Pd", "16m", 0, 0.2394, 0.4142], ["Ge", "8i", 0, 0, 0.3335]]}}, "values": {"formation_energy_eV_per_atom": -0.869, "energy_above_hull_meV_per_atom": 73, "cohesive_energy_eV_per_atom": 4.88, "band_gap_eV": 0.0, "states_at_fermi_level_per_eV_per_atom": 0.7, "unenhanced_sommerfeld_coefficient_mJ_per_K2_per_mol_of_atoms": 1.64, "density_g_per_cm3": 8.12, "volume_Å3_per_atom": 22.82, "magnetic_order": "none", "dimensions_of_bonding": 3, "is_polar": false, "nearest_neighbours_Å": {"Pd–Ge": 2.47, "La–Pd": 3.2}, "neighbours": {"La1": "8 Pd (4 at 3.20 and 4 at 3.24 Å), 4 Ge at 3.25 Å and 2 La at 3.99 Å", "La2": "10 Pd (4 at 3.21, 4 at 3.31 and 2 at 3.35 Å), 2 Ge at 3.27 Å and 2 La at 3.97 and 4.01 Å", "Pd1": "1 Ge at 2.48 Å, 2 Pd at 2.67 Å and 6 La (4 at 3.20 and 2 at 3.35 Å)", "Pd2": "1 Ge at 2.47 Å, 2 Pd at 2.66 and 2.67 Å and 6 La (2 at 3.21, 2 at 3.24 and 2 at 3.31 Å)", "Ge": "3 Pd (2 at 2.47 and 1 at 2.48 Å) and 6 La (4 at 3.25 and 2 at 3.27 Å)"}, "lowest_mixture_of_other_formulas": [{"formula": "LaPdGe", "space_group": "Pnma", "share_of_atoms": 0.472, "formation_energy_eV_per_atom": -1.019, "structure_is_by_analogy": true}, {"formula": "La3Pd5", "space_group": "Fdd2", "share_of_atoms": 0.37, "formation_energy_eV_per_atom": -0.879, "structure_is_by_analogy": true}, {"formula": "La4Pd12Ge", "space_group": "Im-3m", "share_of_atoms": 0.157, "formation_energy_eV_per_atom": -0.857, "structure_is_by_analogy": true}], "energy_above_that_mixture_meV_per_atom": 73}, "notes_on_the_results": {"notes": ["No lower state came from starting with parallel spins."]}, "run_times": {"relaxation_and_ground_state": ["The learned potential PET-MAD, first guess at the structure, which DFT may not use (12 atoms): 23 s on 4 vCPUs (Intel Xeon).", "r²SCAN single point, 4 runs (12 atoms): from 24 s (32 k-points, spin-polarised) to 56 s (128 k-points, spin-polarised, light settings) on 4 vCPUs (Intel Xeon), summing to 2.6 min.", "r²SCAN single point (12 atoms, 400 k-points): 25 s on 16 vCPUs (Intel Xeon).", "r²SCAN relaxation (12 atoms, 189 k-points, 5 steps): 25 s on 16 vCPUs (Intel Xeon).", "r²SCAN single point with band energies (12 atoms, 189 k-points, bands at 137 k-points): 23 s on 16 vCPUs (Intel Xeon).", "Together these used 32 vCPU-minutes."]}}